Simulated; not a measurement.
{"formula": "MoSeS", "space_group": "P-3m1", "property": "point defect", "of": {"defect": "interstitial H"}, "method": {"name": "r²SCAN+rVV10 supercell at one k-point, searched from several starting structures in PBEsol, corrected for its size, and set against HSE06's band edges", "program": "VASP 6.6.1, with our DFT code for the band edges and the permittivity, and pydefect 0.10.1 for the correction", "known_error": "Hydrogen's levels were 0.07 eV from measured ones on average in eight semiconductors; formation energies were 0.5 eV off for Schottky and Frenkel pairs, nearly all in halides, and a like calculation of neutral oxygen vacancies was 0.8 eV off."}, "notes": ["Charges from +1 to −1 were calculated, in a supercell of 54 atoms whose images lie 9.7 Å apart. There, at one mean-value k-point, away from Γ, VASP relaxed 13 defect structures with PBEsol, and then, with r²SCAN+rVV10, the best at each charge that the defect held. A relaxation stops, often at its first step in the second functional, once it is predicted to gain under 4 meV more in the first or 8 meV in the second, and that gain is counted. One that runs out of steps may have up to 50 meV left. The size correction (after Kumagai and Oba) uses a static permittivity of 6.3 to 15.8 by axis.", "H₂ is taken as no richer than at 1000 K and 1 bar, and all else is at 0 K. Steam and hydrogen's other gaseous compounds are counted only as solids at 0 K, so in a crystal that hydrogen reduces easily the true formation energy is higher.", "Each charge's spin was chosen at a k-point that splits degenerate levels, and in PBEsol unless another came close there, so a higher one may be the true one. Only its likeliest places were calculated, so a lower one may have been missed. Only the nearest neighbours are listed, so longer bonds may be left out."], "caution": "Some of these results are doubtful; see the notes after them.", "structure": {"cell": {"a": 3.238, "c": 12.775}, "sites": [["Mo", "2d", "1/3", "2/3", 0.2401], ["Se", "2d", "1/3", "2/3", 0.6276], ["S", "2d", "1/3", "2/3", 0.8791]], "relaxed_in": "r²SCAN+rVV10", "starting_structure": "a calculated one from the Open Quantum Materials Database"}, "values": {"host_band_gap_eV": 1.26, "stable_charges": [1, -1], "further_charges_may_be_stable": true, "transition_levels": [{"charges": "+1/-1", "above_valence_band_eV": 1.11, "below_conduction_band_eV": 0.16}], "formation_energy_with_fermi_level_at_valence_band_top_eV": {"+1": 1.15, "-1": 3.37}, "formation_energy_with_fermi_level_in_mid_gap_eV": 1.78, "growth_for_these_energies": {"favours_the_defect": "most", "chemical_potentials_from_elements_at_0_K_eV": {"H": -0.71}, "in_equilibrium_with": ["H₂ gas at 1000 K and 1 bar"]}}, "ground_state": {"method": "r²SCAN+rVV10", "program": "our DFT code", "energy_above_hull_meV_per_atom": 10, "magnetic_order": "none"}, "notes_on_the_results": {"notes": ["Aligned by the mean electrostatic potential, HSE06's valence-band top lies 0.25 eV below r²SCAN+rVV10's, and its conduction-band bottom 0.18 eV above r²SCAN+rVV10's, whose gap is 0.83 eV with the supercell's settings. Unless it is said below, a deep level stays put while those edges move, so its depth changes by that edge's shift.", "The level (+1/−1) takes more than one electron at once, but there the charge 0 lies 0.07 eV higher with its electron self-trapped (and its self-interaction taken out), so near that a negative U isn't shown.", "At a charge of +1, it has 1 S at 1.38 Å. At a charge of −1, it has 6 Se at 2.42 to 2.50 Å.", "The spin isn't settled, since with two unpaired electrons the charge of −1 lies only about 0.07 eV higher than with none.", "These further numbers aren't settled. The distortion that traps the electron costs 0.14 eV, so that its light would peak at 1.04 eV.", "With the Fermi level at the valence-band top, the formation energy is 2.33 eV at a charge of 0. By these runs that charge is never stable.", "The remaining notes are on the crystal's structure and ground state.", "At its size, the gap in r²SCAN+rVV10 is typically 20 to 40% too narrow, by our tests, and can be under half the real one."]}, "run_times": {"this_property": ["Our DFT code, r²SCAN single point, 2 runs (6 atoms): 5 s (98 k-points) and 9 s (432 k-points) on 4 vCPUs.", "Our DFT code, r²SCAN single point with band energies, 3 runs (6 atoms, 225 k-points): from 5 s (bands at 21 k-points) to 13 s (bands at 179 k-points) on 4 vCPUs (AMD EPYC), summing to 26 s.", "Our DFT code, HSE06 single point with band energies (6 atoms, 225 k-points, bands at 1 k-point): 59 s on 16 vCPUs (AMD EPYC).", "Our DFT code, HSE06 single point (6 atoms, 225 k-points): 38 s on 16 vCPUs (AMD EPYC).", "Our DFT code, r²SCAN single point with band energies (6 atoms, 225 k-points, bands at 4 k-points): 6 s on 4 vCPUs (AMD EPYC).", "Our DFT code, r²SCAN DFPT Γ-point phonons, permittivity and Born charges with their ground state (6 atoms, 225 k-points, further k-points of its own for the field's response): 25 s on 16 vCPUs (AMD EPYC).", "pydefect, finite-size charge corrections, 17 runs: 2 to 3 s each on 4 vCPUs, summing to 36 s.", "Its runs, timed or not, include those on the perfect crystal, and any on an element, but not those behind its hull of competing phases."]}}